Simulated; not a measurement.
{"formula": "MnB", "space_group": "Pnma", "property": "magnetocrystalline anisotropy and orbital moments", "method": {"name": "r²SCAN with spin–orbit coupling, in the projected form, by second variation, summed by tetrahedra, without the spins' canting", "program": "dft", "known_error": "On 20 ferromagnetic metals in our tests, given their measured structures and orders, it had the measured easy direction for 16 and the anisotropy constant within a factor of two for 10, but another order can reverse its sign. r²SCAN has no unique form for spins that can tilt. On 60 random magnets with small cells, in the DFT code but with smearing, older PAW data and coarser k-meshes, the spin–orbit part in its multicollinear form, which we trust less, differed from the projected form's by a median of 21%, and had the other sign for 6."}, "notes": ["The anisotropy field is 2K/M, the magnetic hardness is √(K/μ₀M²), and the bound on the energy product is for a coercivity as large as that field.", "The anisotropy is for 0 K, and includes the dipolar energy. We haven't tested the orbital moments against measurements.", "The remaining notes are on the crystal's structure and ground state.", "r²SCAN can give a metal moments that are too large, or that the real one lacks, and can choose the wrong order."], "structure": {"cell": {"a": 5.485, "b": 2.956, "c": 4.106}, "sites": [["Mn", "4c", 0.1749, 0.25, 0.1223], ["B", "4c", 0.0339, 0.25, 0.6162]], "relaxed_in": "r²SCAN", "starting_structure": "a measured one from the Crystallography Open Database"}, "values": {"anisotropy_constant_MJ_per_m3": 0.15, "anisotropy_energy_meV_per_magnetic_atom": 0.016, "easy_axis": "b", "hard_axis": "c", "direction_is_clear_of_the_k_point_error": true, "anisotropy_field_T": 0.26, "magnetic_hardness_parameter": 0.3, "bound_on_the_energy_product_kJ_per_m3": 251, "spin_magnetisation_T": 1.46, "orbital_moments_μB": {"spins along b": {"Mn": 0.023}, "spins along a": {"Mn": 0.021}}}, "measured": ["Measured: saturation moment per atom 0.96 μB (extrapolated to 0 K).", "Measured: saturation moment per atom 0.96 μB.", "Measured: saturation moment per atom 0.96 μB (0 K)."], "ground_state": {"method": "r²SCAN", "program": "dft", "energy_above_hull_meV_per_atom": 0, "magnetic_order": "ferromagnetic"}, "notes_on_the_results": {"notes": ["Spin–orbit coupling is added to the collinear state by second variation. In r²SCAN the spin moments within atomic spheres are Mn 2.15, B −0.11 μB.", "The easiest direction is b. Spins along a cost 0.0159 meV per magnetic atom more, and along c, the hardest, 0.0839. The barrier between the first two is K = 0.153 MJ/m³, to within about 0.010 from the k-points and how they are summed.", "In meV per magnetic atom, the energy along a less that along b is made of +0.0090 from spin–orbit coupling in second variation with smearing, +0.0010 from removing the smearing and +0.0059 from the dipolar fields between the atoms (without a sample's shape). Half the change in each element's spin–orbit energy is Mn +0.0079, B −0.0001. That splits what two elements cause together equally between them, and would add up to the first part if second order were exact.", "Orbital moments are means over a site's atoms, projected on orthogonalised (Löwdin) atomic orbitals, in second variation, and positive where parallel to the atom's spin.", "The dipolar part is summed over the spin density of the run without spin–orbit coupling. It leaves out each atom's field on itself, taking an atom to be all the points that lie nearest to it. With touching spheres as the atoms, it would be +0.0061 meV per magnetic atom, in place of +0.0059.", "In its projected form, r²SCAN sees the spin density only along the direction that is being tested, so a tilt of the spins away from that direction has no exchange field. Symmetry lets the spins cant when they lie along some of these directions. The projected form leaves out the energy of that canting, which can exceed the whole anisotropy, and reverse its sign.", "The finest k-mesh has 6,552 points. The directions' energies are summed on it by tetrahedra, which have no smearing but converge more slowly with the k-mesh. The density, the spin and orbital moments and the elements' shares have a Gaussian smearing of 0.1 eV. The PAW data and the cutoff, of 528 eV, are the defaults of the DFT code."]}, "run_times": {"this_property": ["r²SCAN single point (8 atoms, 819 k-points, spin-polarised): 43 s on 4 vCPUs (Intel Xeon).", "NumPy and SciPy, dipolar sum over the spin density: 7 s on 4 vCPUs (Intel Xeon).", "r²SCAN single point with force-theorem magnetic anisotropy, continued from the converged state (8 atoms, 819 k-points, 6,552-point k-mesh for the non-self-consistent bands, spin-polarised): 10 min on 4 vCPUs (Intel Xeon).", "Together these used 44 vCPU-minutes."]}}